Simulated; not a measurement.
{"conductor": "Rh (fcc)", "boundary": "Σ11 (113)[1-10] symmetric tilt boundary", "disorientation_deg": 50.5, "guest": "F", "series": ["The resistance that guests add to the Σ11 (113)[1-10] symmetric tilt boundary of Rh (fcc)", "The resistance that F adds to conductors' grain boundaries"], "method": "Landauer transmission at zero bias between two semi-infinite perfect crystals, from plane-wave PAW DFT in our DFT code, in r²SCAN, PBEsol and LAK (the meta-GGA of Lebeda, Aschebrock and Kümmel), all on one structure. The junction's potential comes from a slab of 45 atoms, with about 15 Å or more of each crystal, k-points that span 38 Å or more, a Gaussian smearing of 0.1 eV and no search for lower electronic states. The program then solved that slab again with Fermi–Dirac occupations at 300 K, on k-points that it chose for an error of 1% in the resistance (450 inequivalent ones in r²SCAN, where the table of runs counts the first run's). Each crystal's potential comes from a bulk run of its own. The plane waves fade out smoothly around 570 eV in r²SCAN, 510 eV in PBEsol and 570 eV in LAK. The conductance per area, G, is averaged over the electrons' energies at 300 K, with the atoms at rest, and is summed over 1,582 inequivalent k-points in r²SCAN, which the program refined. With G₁ and G₂ the perfect crystals' ballistic conductances, the specific resistance is 1/G − (1/G₁ + 1/G₂)/2, a formula that takes the arriving electrons' directions to be randomised. 1 fΩ m² is 10⁻¹⁵ Ω m². Those sizes and methods are of the cell with 8.35 guests per nm². The clean boundary has the same cutoffs, in its own repeat.", "structure_found_by": "The clean boundary is flat, ordered and at 0 K. 3,020 trials on interatomic potentials, ranked by the learned potential PET-MAD, proposed its forms. r²SCAN relaxed the best in a periodic bicrystal, whose boundaries are about 14 Å apart, and this is the lowest that ended soundly, or the simplest that ties with it. It was then set between two perfect crystals at r²SCAN's lattice, which were held at the offset of that bicrystal's grains, and r²SCAN relaxed the 22 Å between them again, in a slab with about 7 Å or more of each. At 1.19 guests per nm², a learned potential proposed the guest's sites, r²SCAN relaxed 6 of them, and the lowest sound one was taken. Each denser cell starts from that site in a smaller repeat, with no new search, so it needn't be the lowest form at its coverage, and whether it would form wasn't calculated. Every cell was relaxed as a bicrystal with guests at one of its two boundaries, whose grains could part and slide, and then between perfect crystals as the clean one was. The guests are an ordered array, and not a random one. The dilute guest had no moment over 0.1 μB, so no cell has spin.", "tests": "On 15 ordered grain boundaries in 11 conductors, 25 Å of each crystal in the slab changed the resistance by at most 0.5%. Relaxing a region about 10 Å thicker around each of those boundaries changed its resistance by at most 2%. As a second code, SIESTA with TBtrans repeated 200 of our smaller ordered boundaries in PBEsol, on the same structures and by the same formula. Of those, 95 had a guest, and 183 were drawn at random. It gave no result on 2 more. Our DFT code's whole resistance differed from SIESTA's by a median 1.3%, and by at most 20%. In seven null tests, in which the guest was the host's own atom in a shaken supercell, the resistance came within 1.5% of the clean boundary's, and our margin for a real change is twice that. Without the refined run, what the guests add in the main method moved by a median 0.2% of the clean boundary's resistance, and by at most 3%, in 51 cells of 19 cases. A null test at copper's coherent twin was then 3.6% off, so without that run the margin is 7% at a boundary that reflects under a tenth.", "lab_check": "We found no usable measurement of what a known amount of an impurity adds to a boundary's resistance. On elemental metals' clean boundaries this method missed its lab check, as in earlier studies, since real polycrystals resisted up to several times as much.", "the_dilute_site": {"about": "In r²SCAN, PBEsol and RPBE, on r²SCAN's structures, scaled to each method's lattice, at a fixed length and at 0 K. A negative energy favours the boundary over the guest's lowest site in the bulk. In 20 tests, twice the area moved such an energy by about 0.04 eV on average (3 to 6% of the mean size), and by 0.2 eV at most. The lab check above isn't of these energies.", "sort": "in place of Rh", "distance_from_the_boundary's_plane_A": 0.79, "segregation_energy_eV": {"r²SCAN": -0.81, "PBEsol": -0.8, "RPBE": -0.74}}, "by_coverage": [{"guests_per_nm2": 1.19, "guests'_spacing_along_their_rows_and_between_those_A": [8.9, 9.4], "doubts": ["Some of these results are doubtful; see the notes after them."], "results": {"r²SCAN": {"specific_resistance_fOhm_m2": 0.248, "conductance_per_fOhm_m2": 1.489, "perfect_crystal's_ballistic_conductance_per_fOhm_m2": 2.36, "percent_of_channels_reflected": 36.9, "program's_estimate_of_the_k_sum's_error_in_the_conductance_percent": 0.9}, "PBEsol": {"specific_resistance_fOhm_m2": 0.254, "conductance_per_fOhm_m2": 1.47, "perfect_crystal's_ballistic_conductance_per_fOhm_m2": 2.35, "percent_of_channels_reflected": 37.4, "program's_estimate_of_the_k_sum's_error_in_the_conductance_percent": 0.9}, "LAK": {"specific_resistance_fOhm_m2": 0.241, "conductance_per_fOhm_m2": 1.513, "perfect_crystal's_ballistic_conductance_per_fOhm_m2": 2.38, "percent_of_channels_reflected": 36.4, "program's_estimate_of_the_k_sum's_error_in_the_conductance_percent": 0.8}}, "clean_boundary's_specific_resistance_fOhm_m2": {"r²SCAN": 0.194, "PBEsol": 0.201, "LAK": 0.186}, "added_resistance_fOhm_m2": {"r²SCAN": 0.054, "PBEsol": 0.053, "LAK": 0.055}, "added_as_percent_of_the_clean": {"r²SCAN": 28, "PBEsol": 26, "LAK": 29}, "agreement": "All 3 methods with a value have it raise the resistance, by 26% to 29%.", "in_r²SCAN": {"guest's_neighbours_within_1.25_times_its_shortest_bonds_A": {"Rh": [2.1, 2.19, 2.62, 2.62]}, "widening_over_the_clean_boundary_A": -0.01, "grains'_slide_from_the_start_A": 0.03, "largest_change_in_a_distance_under_3.5_A_from_the_start_A": 0.01, "guest's_Bader_charge_e": -0.68}, "notes_on_the_results": {"doubts": ["In r²SCAN and PBEsol and LAK this cell or the clean one lacks the second, refined self-consistent run, so their difference is less sure."]}}, {"guests_per_nm2": 2.78, "guests'_spacing_along_their_rows_and_between_those_A": [6.0, 6.0], "results": {"r²SCAN": {"specific_resistance_fOhm_m2": 0.329, "conductance_per_fOhm_m2": 1.329, "perfect_crystal's_ballistic_conductance_per_fOhm_m2": 2.36, "percent_of_channels_reflected": 43.7, "program's_estimate_of_the_k_sum's_error_in_the_conductance_percent": 0.8}, "PBEsol": {"specific_resistance_fOhm_m2": 0.334, "conductance_per_fOhm_m2": 1.315, "perfect_crystal's_ballistic_conductance_per_fOhm_m2": 2.35, "percent_of_channels_reflected": 43.9, "program's_estimate_of_the_k_sum's_error_in_the_conductance_percent": 0.9}, "LAK": {"specific_resistance_fOhm_m2": 0.322, "conductance_per_fOhm_m2": 1.349, "perfect_crystal's_ballistic_conductance_per_fOhm_m2": 2.38, "percent_of_channels_reflected": 43.4, "program's_estimate_of_the_k_sum's_error_in_the_conductance_percent": 0.8}}, "clean_boundary's_specific_resistance_fOhm_m2": {"r²SCAN": 0.194, "PBEsol": 0.201, "LAK": 0.186}, "added_resistance_fOhm_m2": {"r²SCAN": 0.135, "PBEsol": 0.133, "LAK": 0.136}, "added_as_percent_of_the_clean": {"r²SCAN": 69, "PBEsol": 66, "LAK": 73}, "agreement": "All 3 methods with a value have it raise the resistance, by 66% to 73%.", "in_r²SCAN": {"guest's_neighbours_within_1.25_times_its_shortest_bonds_A": {"Rh": [2.1, 2.17]}, "widening_over_the_clean_boundary_A": -0.03, "grains'_slide_from_the_start_A": 0.12, "largest_change_in_a_distance_under_3.5_A_from_the_start_A": 0.15, "guest's_Bader_charge_e": -0.68}}, {"guests_per_nm2": 8.35, "guests'_spacing_along_their_rows_and_between_those_A": [2.7, 4.5], "doubts": ["Some of these results are doubtful; see the notes after them."], "results": {"r²SCAN": {"specific_resistance_fOhm_m2": 0.61, "conductance_per_fOhm_m2": 0.967, "perfect_crystal's_ballistic_conductance_per_fOhm_m2": 2.36, "percent_of_channels_reflected": 59.0, "program's_estimate_of_the_k_sum's_error_in_the_conductance_percent": 0.7}, "PBEsol": {"specific_resistance_fOhm_m2": 0.574, "conductance_per_fOhm_m2": 0.9998, "perfect_crystal's_ballistic_conductance_per_fOhm_m2": 2.35, "percent_of_channels_reflected": 57.4, "program's_estimate_of_the_k_sum's_error_in_the_conductance_percent": 0.7}, "LAK": {"specific_resistance_fOhm_m2": 0.633, "conductance_per_fOhm_m2": 0.95, "perfect_crystal's_ballistic_conductance_per_fOhm_m2": 2.38, "percent_of_channels_reflected": 60.2, "program's_estimate_of_the_k_sum's_error_in_the_conductance_percent": 0.8}}, "clean_boundary's_specific_resistance_fOhm_m2": {"r²SCAN": 0.194, "PBEsol": 0.201, "LAK": 0.186}, "added_resistance_fOhm_m2": {"r²SCAN": 0.416, "PBEsol": 0.373, "LAK": 0.447}, "added_as_percent_of_the_clean": {"r²SCAN": 214, "PBEsol": 185, "LAK": 240}, "agreement": "All 3 methods with a value have it raise the resistance, by 185% to 240%.", "in_r²SCAN": {"guest's_neighbours_within_1.25_times_its_shortest_bonds_A": {"Rh": [2.1, 2.18, 2.2]}, "widening_over_the_clean_boundary_A": -0.27, "grains'_slide_from_the_start_A": 1.35, "largest_change_in_a_distance_under_3.5_A_from_the_start_A": 1.02, "guest's_Bader_charge_e": -0.67}, "notes_on_the_results": {"doubts": ["From its start at the searched site the grains slid by 1.4 Å, and neighbours' distances changed by up to 1.0 Å. So the boundary has changed its form, and the added resistance includes that."]}}], "the_boundary": {"about": "In r²SCAN, for the clean boundary in the periodic bicrystal. A bond joins atoms within 3.24 Å. An atom is disturbed if its neighbours lie, as a root mean square, over a tenth of the shortest bond from their places in either grain.", "lattice_constants_A": [3.801, 3.801, 3.801], "energy_J_m2": 0.515, "excess_volume_A3_per_A2": 0.12, "repeat's_area_A2": 12.0, "the_boundary's_plane_is": "a mirror", "disturbed_atoms_per_nm2": 25.0, "net_bonds_missing_per_nm2": 8.3, "shortest_distances_A": {"bicrystal": {"Rh–Rh": 2.53}, "bulk": {"Rh–Rh": 2.69}}}, "structure_at_8.35_guests_per_nm2": {"guest's_place_among_the_atoms_between_counted_from_0": 8, "repeat_in_the_plane_A": [[2.6874, 0.0, 0.0], [1.3437, 4.4566, 0.0]], "lower_crystal": {"fills_the_heights_below_A": 2.942, "vectors_A": [[-2.6874, 0.0, 0.0], [1.3437, -4.4566, 0.0], [1.3437, -2.0257, 1.1459]], "atoms_A": [["Rh", 1.342, 0.081, 6.953]]}, "atoms_between_A": [["Rh", 1.342, 1.699, 3.522], ["Rh", 1.342, 4.131, 4.658], ["Rh", 2.685, 2.113, 5.824], ["Rh", 1.342, 0.083, 6.949], ["Rh", 1.342, 2.498, 8.09], ["Rh", 2.685, 0.476, 9.252], ["Rh", 2.685, 2.956, 10.346], ["Rh", 1.342, 0.845, 11.516], ["F", 1.342, 2.619, 12.781], ["Rh", 2.685, 0.065, 13.67], ["Rh", 1.342, 1.925, 14.872], ["Rh", 2.685, 3.984, 15.97], ["Rh", 2.685, 1.576, 17.123], ["Rh", 1.341, 3.591, 18.269], ["Rh", 1.341, 1.155, 19.402], ["Rh", 2.685, 3.187, 20.551], ["Rh", 2.685, 0.754, 21.703], ["Rh", 1.341, 2.776, 22.846], ["Rh", 1.341, 0.345, 23.99]], "upper_crystal": {"fills_the_heights_above_A": 24.569, "vectors_A": [[2.6874, 0.0, 0.0], [-1.3437, 4.4566, 0.0], [-1.3437, 2.0257, 1.1459]], "atoms_A": [["Rh", 1.341, -1.274, 20.558]]}}, "run_times": ["r²SCAN relaxation between two leads, in our DFT code, 2 runs (31 atoms): 23 to 110 s each on 16 vCPUs (AMD EPYC, Intel Xeon).", "r²SCAN relaxation of a bicrystal and its third vector, in our DFT code, 2 runs (168 atoms): 18 to 19 s each on one H200.", "r²SCAN relaxation between two leads, in our DFT code, 2 runs (93 to 217 atoms): 23 to 43 s each on one H200.", "transmission in our DFT code, with no result as it passed its time limit, 3 runs: 7,204 s each on one H200.", "r²SCAN transmission in our DFT code, in which at least one calculation stopped for want of memory: 217 s on 32 vCPUs (AMD EPYC).", "r²SCAN transmission in our DFT code, 4 runs (45 to 315 atoms): 77 to 2,076 s each on one H200.", "PBEsol transmission in our DFT code, in which at least one calculation stopped for want of memory: 436 s on 32 vCPUs (AMD EPYC).", "PBEsol transmission in our DFT code, 3 runs (45 to 315 atoms): 138 to 1,878 s each on one H200.", "LAK transmission in our DFT code, in which at least one calculation stopped for want of memory: 211 s on 32 vCPUs (AMD EPYC).", "LAK transmission in our DFT code, 3 runs (45 to 315 atoms): 151 to 2,217 s each on one H200.", "PBEsol transmission in our DFT code (45 atoms): 71 s on one H100.", "LAK transmission in our DFT code (45 atoms): 806 s on 32 vCPUs (AMD EPYC).", "r²SCAN relaxation of a bicrystal and its third vector, in our DFT code, 4 runs (24 to 72 atoms): 19 to 180 s each on 16 vCPUs (AMD EPYC)."]}